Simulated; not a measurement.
{"formula": "C10H12Cu2N10O2", "space_group": "P2_1/c", "property": "refractive index and optical absorption", "method": {"name": "r²SCAN+rVV10 by independent particles, moved to HSE06's gap, without excitons, local fields, phonons or spin–orbit coupling", "program": "dft", "known_error": "We have no test on magnets, and in our tests on 54 other crystals with direct gaps over 1.2 eV, it missed the refractive index measured below the gap by 3% on average."}, "notes": ["The onsets share the error of HSE06's gap. In our tests on nine magnetic oxides of copper, HSE06's gap was always wider than the measured one, by 1.4 eV on average.", "Coordinates of k are in the reciprocal axes of the conventional cell.", "The remaining notes are on the crystal's structure and ground state.", "r²SCAN binds monovalent Cu in oxides too weakly against divalent Cu and the metal, by about 0.1 eV for each Cu atom in our test against measurement. So it makes Cu₂O unstable against CuO and Cu, though the real one is stable.", "Without a U, the gap in r²SCAN+rVV10 of a compound with moments on an open d shell can be several times too narrow.", "r²SCAN+rVV10 can choose the wrong magnetic order, or give one to a crystal that really has none."], "caution": "Some of these results are doubtful; see the notes after them.", "structure": {"cell": {"a": 6.93, "b": 9.65, "c": 11.488, "beta": 113.86}, "sites": [["Cu", "4e", 0.0721, 0.1333, 0.2163], ["C", "4e", 0.0924, 0.0359, 0.9946], ["C", "4e", 0.1711, 0.672, 0.1127], ["C", "4e", 0.2538, 0.5959, 0.9496], ["C", "4e", 0.3311, 0.1605, 0.6737], ["C", "4e", 0.3541, 0.2156, 0.0986], ["O", "4e", 0.1389, 0.006, 0.9011], ["N", "4e", 0.0928, 0.6737, 0.1856], ["N", "4e", 0.1825, 0.1232, 0.0866], ["N", "4e", 0.2507, 0.5255, 0.8661], ["N", "4e", 0.2856, 0.212, 0.7808], ["N", "4e", 0.273, 0.682, 0.0408], ["H", "4e", 0.2362, 0.1334, 0.8223], ["H", "4e", 0.1952, 0.0992, 0.6129], ["H", "4e", 0.3445, 0.2497, 0.0059], ["H", "4e", 0.4203, 0.2473, 0.3485], ["H", "4e", 0.4714, 0.0946, 0.7055], ["H", "4e", 0.5069, 0.1642, 0.148]], "relaxed_in": "r²SCAN+rVV10", "starting_structure": "a measured one from the Crystallography Open Database"}, "values": {"refractive_index_at_long_wavelengths": 1.74, "electronic_permittivity": 3.04, "refractive_index_at_589_nm": 1.78, "refractive_index_at_589_nm_by_polarisation": {"nearly perpendicular to the bc plane": 1.63, "along b": 1.7, "at 6° from c": 1.98}, "birefringence_at_long_wavelengths": 0.323, "birefringence_at_589_nm": 0.352, "abbe_number": 25, "onset_of_direct_absorption_at_1_per_μm_eV": 4.02, "onset_above_band_gap_eV": 0.03, "onset_of_direct_absorption_at_10_per_μm_eV": 4.02, "direct_absorption_at_589_nm_per_μm": 0, "efficiency_of_an_ideal_solar_cell_0.5_μm_thick_by_direct_absorption_percent": 0.0}, "ground_state": {"method": "r²SCAN+rVV10", "program": "dft", "energy_above_hull_meV_per_atom": 234, "magnetic_order": "antiferromagnetic"}, "notes_on_the_results": {"notes": ["Every transition is moved up by 2.17 eV, which makes the least direct gap 4.02 eV, as in HSE06. The band gap in HSE06 is 4.00 eV, and without phonons nothing is absorbed between the two.", "The transition across r²SCAN+rVV10's least direct gap, at the zone-boundary point k = (0, 0.5, 0), is weak: its Kane energy 2|p|²/m is 0.29 eV, as a mean over polarisations. That is summed over the 2 transitions within about 0.03 eV of the lowest. The first transition at that point whose mean Kane energy is 1 eV or more lies 1.88 eV higher. But absorption is strong just above that gap, so the transition across the least direct gap doesn't describe the edge.", "Some polarisation reaches 1 per μm at 4.02 eV, and at 4.62 eV all of them do, a spread of 0.59 eV. The first polarisation lies nearly perpendicular to the ab plane and the last nearly perpendicular to the bc plane, 64° apart. In between, the strongest absorption falls back to 0.00 per μm, at 4.24 eV.", "Up to 11 eV, the mean ε₂, smoothed by 0.1 eV, has 6 peaks, of which the lowest in energy and the most prominent are 0.30 at 4.8 eV, 1.6 at 6.0 eV, 4.1 at 8.4 eV and 3.0 at 9.4 eV.", "The shift exceeds the gap that it corrects, so the strength of the absorption near the edge is uncertain. Where that absorption is strong, the index is uncertain too, even at long wavelengths. In a magnet one shift for all transitions is crude, and those within an ion's own shell, which colour many such crystals, are missing. Local fields would lower the index and the absorption most for light polarised perpendicular to its chains.", "The remaining notes are on the crystal's structure and ground state.", "Its volume ends 6% smaller than in the measured structure from which it began. The calculation leaves out thermal and zero-point expansion."]}, "run_times": {"this_property": ["HSE06 single point with band energies (72 atoms, 12 k-points, bands at 6 k-points, spin-polarised): 98 s on 32 vCPUs (AMD EPYC).", "r²SCAN+rVV10 single point with independent-particle optics (72 atoms, 60 k-points, 30-point k-mesh for the optics, 324 bands, k·p interpolation between the k-points, spin-polarised): 3.3 min on 16 vCPUs (AMD EPYC).", "r²SCAN+rVV10 single point with independent-particle optics (72 atoms, 60 k-points, 1 k-point for the optics, 93 empty bands, spin-polarised): 3.9 min on 16 vCPUs (AMD EPYC).", "Together these used 2.8 vCPU-hours."]}}